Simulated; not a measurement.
{"formula": "CrRh5Cu2", "space_group": "I4/mmm", "property": "plasma frequency and Fermi velocity", "method": {"name": "r²SCAN", "program": "The DFT code and BoltzTraP2 26.3.1", "known_error": "In our tests on 28 metals, its plasma frequencies missed the measured ones by 13% in the median and were mostly too high, most of all in the magnets Fe and FeSn, at 1.7 and 2.6 times the measured."}, "notes": ["BoltzTraP2 interpolated the bands from 525 irreducible k-points. The sums over the Fermi surface are at 300 K, without spin–orbit coupling. The plasma frequency is Drude's, unscreened. All electrons are taken to have one mean free path λ, which isn't calculated. Correlations that make electrons heavier are left out.", "These are the figures of the magnetic order that is given, and can change much with that order.", "The remaining notes are on the crystal's structure and ground state.", "r²SCAN puts the magnetic metals Cr, Fe and Co too low in energy beside many of their compounds, so one that has been made can seem unstable, most of all where that element is among its competing phases.", "r²SCAN can give a metal moments that are too large, or that the real one lacks, and can choose the wrong order."], "values": {"plasma_frequency_eV": 5.3, "rms_fermi_velocity_1e5_m_per_s": 4.02, "resistivity_times_mean_free_path_1e-16_ohm_m2": 7.57, "lowest_plasma_frequency_eV": 4.78, "highest_plasma_frequency_eV": 5.54, "resistivity_times_mean_free_path_along_best_axis_1e-16_ohm_m2": 6.97, "resistivity_times_mean_free_path_along_worst_axis_1e-16_ohm_m2": 9.15, "spin_polarisation_of_current_percent": 24}, "structure": {"cell": {"a": 3.801, "c": 14.543}, "sites": [["Cr", "2a", 0, 0, 0], ["Rh", "2b", 0, 0, 0.5], ["Rh", "8g", 0, 0.5, 0.126], ["Cu", "4e", 0, 0, 0.2503]], "relaxed_in": "r²SCAN", "starting_structure": "a calculated one from the Alexandria database"}, "ground_state": {"method": "r²SCAN", "program": "dft", "energy_above_hull_meV_per_atom": 38, "magnetic_order": "ferromagnetic"}, "notes_on_the_results": {"notes": ["The plasma frequency is 5.54 eV in the ab plane and 4.78 along c, with a root mean square of 5.30.", "The resistivity times λ is 6.97 × 10⁻¹⁶ Ω m² in the ab plane and 9.15 along c, with a harmonic mean of 7.57.", "The mean plasma frequency is 4.17 eV for the majority spin and 3.27 eV for the minority spin, which add in squares. In these sums the two spins have 0.61 and 0.26 states per eV and atom, with root-mean-square velocities of 3.79 and 4.50 × 10⁵ m/s. With one relaxation time, the current's spin polarisation is 24%, in favour of the majority spin."]}, "run_times": {"this_property": ["r²SCAN single point with band energies, 6 runs (8 atoms, 972 k-points, spin-polarised): from 11 s (bands at 87 k-points) to 31 s (bands at 320 k-points) on 16 vCPUs (AMD EPYC), summing to 2.0 min.", "BoltzTraP2, band interpolation and Boltzmann transport, 3 runs (8 atoms): from 9 s (21 bands, 87 irreducible k-points) to 13 s (22 bands, 525 irreducible k-points) on 4 vCPUs (AMD EPYC), summing to 32 s.", "Together these used 35 vCPU-minutes."]}}